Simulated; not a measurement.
{"formula": "WCrMnAl", "space_group": "F-43m", "property": "relaxed structure and formation energy", "method": {"name": "r²SCAN", "program": "dft", "known_error": "On magnetic metals in our tests, it missed measured formation enthalpies by 0.08 eV per atom and volumes by 2% on average. Its competing phases and elements may have used any of our builds. Put on one zero, their energies agreed within 0.13 meV per atom in nine of ten, but about one magnetic run in fifty ended in another state."}, "notes": ["A learned potential took the relaxation's first steps, and DFT finished it. No distortion of lower symmetry was looked for, except any that an order of spins or orbitals brings, so the crystal may be unstable against one.", "The values with spin–orbit coupling rest on a further run, with no atom moved and the spins started along c. All the others leave it out.", "The hull is built from a list of measured and predicted phases of these elements, in the same method. Most of those were relaxed by a learned potential and then loosely by DFT, which in a few left the potential's cell as it was.", "In our tests the cohesive energies of 22 transition metals missed by 0.4 eV per atom on average, and a compound carries its elements' errors in proportion.", "The states at the Fermi level are averaged over about 0.1 eV.", "Our list of phases has no other structure of this formula, so none was compared.", "r²SCAN puts the magnetic metals Cr, Fe and Co too low in energy beside many of their compounds, so one that has been made can seem unstable, most of all where that element is among its competing phases. In our tests, the formation energies of CoSb, Co₂P, Zr₂Co, HfCo₂, FeGe, FeSi and Cr₃Si lay about 0.1 to 0.2 eV per atom above measured ones, but those of Pt's alloys with Cr or Fe (CrPt₃, FePt, FePt₃ and Fe₃Pt) lay about as far below.", "r²SCAN can give a metal moments that are too large, or that the real one lacks, and can choose the wrong order."], "structure": {"cell": {"a": 5.938}, "sites": [["W", "4a", 0, 0, 0], ["Cr", "4c", 0.25, 0.25, 0.25], ["Mn", "4d", 0.75, 0.75, 0.75], ["Al", "4b", 0.5, 0.5, 0.5]], "relaxed_in": "r²SCAN", "before_relaxation": {"source": "a calculated one from the Open Quantum Materials Database", "space_group": "F-43m", "cell": {"a": 5.953}, "sites": [["W", "4a", 0, 0, 0], ["Cr", "4c", 0.25, 0.25, 0.25], ["Mn", "4d", 0.75, 0.75, 0.75], ["Al", "4b", 0.5, 0.5, 0.5]]}}, "values": {"formation_energy_eV_per_atom": -0.034, "energy_above_hull_meV_per_atom": 128, "cohesive_energy_eV_per_atom": 4.6, "band_gap_eV": 0.0, "states_at_fermi_level_per_eV_per_atom": 0.74, "unenhanced_sommerfeld_coefficient_mJ_per_K2_per_mol_of_atoms": 1.75, "density_g_per_cm3": 10.08, "volume_Å3_per_atom": 13.08, "magnetic_order": "ferrimagnetic", "kind_of_order_is_decided_in_this_method": true, "net_moment_μB_per_formula_unit": 2.01, "formation_energy_with_spin_orbit_eV_per_atom": -0.026, "band_gap_with_spin_orbit_eV": 0.0, "states_at_fermi_level_with_spin_orbit_per_eV_per_atom": 0.73, "dimensions_of_bonding": 3, "is_polar": false, "nearest_neighbours_Å": {"Cr–Al": 2.57, "W–Mn": 2.57}, "neighbours": {"W": "4 Mn at 2.57 Å, 4 Cr at 2.57 Å and 6 Al at 2.97 Å", "Cr": "4 Al at 2.57 Å, 4 W at 2.57 Å and 6 Mn at 2.97 Å", "Mn": "4 W at 2.57 Å, 4 Al at 2.57 Å and 6 Cr at 2.97 Å", "Al": "4 Cr at 2.57 Å, 4 Mn at 2.57 Å and 6 W at 2.97 Å"}, "lowest_mixture_of_other_formulas": [{"formula": "MnAl", "space_group": "P4/mmm", "share_of_atoms": 0.5, "formation_energy_eV_per_atom": -0.324, "structure_is_from": "the Materials Project"}, {"formula": "Cr", "share_of_atoms": 0.25}, {"formula": "W", "share_of_atoms": 0.25}], "energy_above_that_mixture_meV_per_atom": 128}, "notes_on_the_results": {"notes": ["The formation energy is relative to bcc W, antiferromagnetic bcc Cr, antiferromagnetic δ-Mn (lower in r²SCAN than its usual form) and fcc Al."]}, "run_times": {"relaxation_and_ground_state": ["The learned potential PET-OMat, first guess at the structure, which DFT may not use (4 atoms): 9 s on 4 vCPUs (Intel Xeon).", "r²SCAN single point, 3 runs (4 atoms, spin-polarised): from 9 s (6×6×6 k-mesh) to 11 s (1,024 k-points, light settings) on 4 vCPUs (AMD EPYC), summing to 29 s.", "r²SCAN relaxation, 2 runs (4 atoms, 9×9×9 k-mesh, spin-polarised): 9 s (5 steps) and 11 s (4 steps) on 4 vCPUs (AMD EPYC).", "r²SCAN relaxation, 3 runs (spin-polarised): from 9 s (4 atoms, 16×16×16 k-mesh, 5 steps) to 15 s (8 atoms, 392 k-points, 6 steps) on 16 vCPUs (AMD EPYC), summing to 34 s.", "r²SCAN single point, 15 runs: from 5 s (4 atoms, 1,024 k-points, light settings) to 28 s (8 atoms, 768 k-points, spin-polarised) on 4 vCPUs (AMD EPYC), summing to 3.0 min.", "r²SCAN single point with band energies, 2 runs (4 atoms, 16×16×16 k-mesh, spin-polarised): 11 s (bands at 5 k-points) and 18 s (bands at 145 k-points) on 4 vCPUs (AMD EPYC).", "r²SCAN single point with density of states (4 atoms, 14×14×14 k-mesh, spin-polarised): 16 s on 4 vCPUs (AMD EPYC).", "r²SCAN+SOC single point with density of states (4 atoms, 14×14×14 k-mesh): 28 s on 16 vCPUs (AMD EPYC).", "Together these used 35 vCPU-minutes."]}}